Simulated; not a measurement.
{"formula": "AgInSbSe4", "space_group": "Imma", "property": "Bader charges", "method": {"name": "r²SCAN+rVV10, with Bader's analysis of the density", "program": "our DFT code", "known_error": "In our tests on over 100 crystals, our DFT code's and VASP's mean charges of an element differed by 0.01 e in the median, and by about 0.3 e at most, in perchlorates, where our DFT code's match a calculation with all the electrons."}, "notes": ["Sites are numbered by element in the order of the structure's list, and are given only where an element's atoms differ by 0.05 e or more.", "A Bader charge is not an oxidation state: in a salt it's usually smaller, and in an alloy it also counts how the atoms share the space.", "Our own script averages the atoms' charges, and gives any maximum of the density on a bond between two like atoms of a non-metal or metalloid to those atoms.", "Electrons between the atoms, as in an electride, count as an atom's unless the density has a maximum there.", "The values leave out spin–orbit coupling."], "structure": {"cell": {"a": 7.919, "b": 7.985, "c": 11.614}, "sites": [["Ag", "4e", 0, 0.25, 0.6177], ["In", "4a", 0, 0, 0], ["Sb", "4c", 0.25, 0.25, 0.25], ["Se", "8h", 0, 0.0028, 0.2409], ["Se", "8i", 0.235, 0.25, 0.0111]], "relaxed_in": "r²SCAN+rVV10", "starting_structure": "a calculated one from the Alexandria database"}, "values": {"mean_charges_e": {"Ag": 0.36, "In": 1.25, "Sb": 1.12, "Se": -0.68}, "charges_of_unlike_sites_e": {"Se1": -0.65, "Se2": -0.72}, "mean_basin_volumes_Å3": {"Ag": 23.7, "In": 16.8, "Sb": 20.6, "Se": 30.6}}, "ground_state": {"method": "r²SCAN+rVV10", "program": "our DFT code", "energy_above_hull_meV_per_atom": 38, "magnetic_order": "none"}, "run_times": {"this_property": ["Our DFT code, r²SCAN+rVV10 single point with Bader charges (14 atoms, 245 k-points): 18 s on 16 vCPUs (AMD EPYC)."]}}